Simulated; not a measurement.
{"formula": "La2Au7Zn12", "space_group": "P-3", "property": "orbital make-up of the electronic states", "method": {"name": "r²SCAN, with Löwdin's projections of the states", "program": "our DFT code", "known_error": "In our tests on 61 crystals, our DFT code and VASP agreed within 0.05 eV on a centre and 1 point on a share nine times in ten, but another choice of orbitals often changes a share by 10 to 60% of itself, and typically moves a centre by 0.1 eV, or by 0.3 for an early metal's d and 0.7 for a metal's p."}, "notes": ["Our DFT code projects the states on free atoms' orbitals, made orthogonal by Löwdin's method, and our own script averages over energy, so counts and shares are approximate.", "A shell's centre is the mean energy of the middle 80% of its filled states, over all its element's atoms, and its marks are the means around their 10% and 90% points. Its count includes its share of the bonds, so a formally empty shell has one too.", "In our tests against measurement (in arXiv:1505.05245 and arXiv:2007.11150), r²SCAN put the d states of Zn and Cd 1.6 to 3.2 eV too high.", "Energies are from the Fermi level, and states are counted down to −12 eV, or −17 for La 5d and Zn 3d. A shell may have gaps between its marks, so its centre is a mean and needn't be a level. Weight in a distant band can pull a mark far out, and the centre too.", "Densities of states are of both spins, and are converged to about 5%, except beside narrow peaks and in dips. Those at the Fermi level are averaged over about 0.1 eV, so beside a steep edge they take in its tail.", "The d shell of La is wide enough to take in part of the neighbours' states, so its weight in the filled states and at the Fermi level can be too high.", "The f shell of La is empty in the free atom, so its count is mixed in from other states, and its weight in the filled states and at the Fermi level depends much on the projection.", "These states are calculated without spin–orbit coupling, which would split Au 5d."], "caution": "Some of these results are doubtful; see the notes after them.", "values": {"filled_shells": {"La 5d": {"electrons_per_atom": 2.6, "centre_eV": -2.49, "lower_mark_eV": -6.7, "upper_mark_eV": -0.2}, "La 4f": {"electrons_per_atom": 0.2, "centre_eV": -1.96, "lower_mark_eV": -5.8, "upper_mark_eV": -0.2}, "Au 5d": {"electrons_per_atom": 9.7, "centre_eV": -5.1, "lower_mark_eV": -6.9, "upper_mark_eV": -4.1}, "Zn 3d": {"electrons_per_atom": 10.0, "centre_eV": -7.52, "lower_mark_eV": -7.9, "upper_mark_eV": -6.6}}, "states_at_the_fermi_level_per_eV_per_atom": 0.4, "mean_states_per_eV_per_atom_in_ranges_from_the_fermi_level": {"−1.5 to 0 eV": 0.34, "−0.3 to 0 eV": 0.41, "0 to 0.3 eV": 0.38, "0 to 1.5 eV": 0.37}, "shares_at_the_fermi_level_percent": {"La 5d": 26, "Au 5d": 5, "La 4f": 3, "Zn 3d": 1, "the rest": 65}, "states_at_the_fermi_level_per_eV_per_atom_of_its_element": {"La 5d": 1.09, "La 4f": 0.13, "Au 5d": 0.063, "Zn 3d": 0.006}}, "structure": {"cell": {"a": 10.231, "c": 4.296}, "sites": [["La", "2d", "1/3", "2/3", 0.2521], ["Au", "1a", 0, 0, 0], ["Au", "6g", 0.1137, 0.4063, 0.7484], ["Zn", "6g", 0.0501, 0.6216, 0.752], ["Zn", "6g", 0.1278, 0.8615, 0.2556]], "relaxed_in": "r²SCAN", "starting_structure": "a calculated one from the Alexandria database"}, "ground_state": {"method": "r²SCAN", "program": "our DFT code", "energy_above_hull_meV_per_atom": 48, "magnetic_order": "none"}, "notes_on_the_results": {"notes": ["Within 1.5 eV of the Fermi level the density of states, per eV and atom and averaged over about 0.1 eV, is highest (0.50) at the upper end of that range. Within 1.5 eV of the Fermi level it is lowest (0.25) at −1.10 eV.", "The rest of the states lies in shells that aren't named, such as most elements' outer s, or in no orbital, as between the atoms. At the Fermi level it is so large that the named shells are a poor description. Most metals' empty p shells aren't projected on, so their neighbours' counts and shares take in part of that weight."]}, "run_times": {"this_property": ["Our DFT code, r²SCAN single point with density of states (21 atoms, 128 k-points, 960-point k-mesh for the density of states): 2.5 min on 16 vCPUs (Intel Xeon)."]}}